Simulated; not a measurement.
{"formula": "TiV4Al", "space_group": "Cmmm", "property": "magnetic ordering temperature, exchange couplings and magnons", "method": {"name": "r²SCAN linear response, with a classical Monte Carlo", "program": "The DFT code and UppASD 6.0.2"}, "notes": ["The spins are turned slightly, with all the electrons free to relax, and the energy is mapped on E = −Σ J e·e over pairs of unit vectors, so a positive J favours parallel spins.", "The model leaves out anisotropy, which can hold a collinear order against a small gain.", "The Curie–Weiss temperature is much rougher than an ordering temperature, and can have the wrong sign where couplings compete.", "A coupling's neighbours are the number of such pairs that an atom of its first site has, on average.", "An element's sites are numbered as they come in the structure.", "The remaining notes are on the crystal's structure and ground state.", "r²SCAN can give a metal moments that are too large, or that the real one lacks, and can choose the wrong order.", "r²SCAN's large moments on V made several metals' volumes over 5% too large in our tests."], "caution": "Some of these results are doubtful; see the notes after them.", "structure": {"cell": {"a": 4.37, "b": 9.288, "c": 4.376}, "sites": [["Ti", "2a", 0, 0, 0], ["V", "4i", 0, 0.3176, 0], ["V", "4j", 0, 0.1729, 0.5], ["Al", "2c", 0.5, 0, 0.5]], "relaxed_in": "r²SCAN", "starting_structure": "a calculated one from the Alexandria database"}, "values": {"neel_temperature_K": null, "mean_field_temperature_K": null, "curie_weiss_temperature_K": -644, "model_keeps_the_order": false, "magnon_bandwidth_meV": null, "mean_spins_with_what_they_induce_μB": {"V1": 1.14, "V2": 2.01}, "chief_couplings": [{"pair": "V1–V1", "distance_Å": 2.52, "neighbours": 2, "spins": "parallel", "J_meV": -53.0}, {"pair": "V1–V1", "distance_Å": 3.39, "neighbours": 1, "spins": "opposed", "J_meV": -16.2}, {"pair": "V1–V2", "distance_Å": 2.57, "neighbours": 2, "spins": "opposed", "J_meV": -26.4}, {"pair": "V1–V2", "distance_Å": 3.09, "neighbours": 4, "spins": "opposed", "J_meV": -20.8}, {"pair": "V1–V2", "distance_Å": 5.06, "neighbours": 4, "spins": "opposed", "J_meV": 2.7}, {"pair": "V1–V2", "distance_Å": 5.06, "neighbours": 2, "spins": "parallel", "J_meV": 1.8}, {"pair": "V2–V2", "distance_Å": 2.61, "neighbours": 2, "spins": "parallel", "J_meV": -8.3}, {"pair": "V2–V2", "distance_Å": 3.21, "neighbours": 1, "spins": "opposed", "J_meV": -45.4}, {"pair": "V2–V2", "distance_Å": 4.37, "neighbours": 2, "spins": "parallel", "J_meV": 11.4}, {"pair": "V2–V2", "distance_Å": 4.37, "neighbours": 2, "spins": "parallel", "J_meV": -6.2}, {"pair": "V2–V2", "distance_Å": 5.43, "neighbours": 4, "spins": "opposed", "J_meV": -7.4}]}, "ground_state": {"method": "r²SCAN", "program": "dft", "energy_above_hull_meV_per_atom": 62, "magnetic_order": "antiferromagnetic"}, "notes_on_the_results": {"notes": ["The state that began with all its spins parallel has lost its moments, and lies 29 meV per spin above this order in r²SCAN, which is far less than parallel spins do in the model. So its spins don't follow the model, and none of these values can be relied on.", "In this calculation it is a metal.", "All of one atom's couplings add up to: V1 +75.6, V2 +223 meV. In such a sum each counts as positive where it favours this order. The model fades them out between 12 and 24 Å, and each sum is of the faded ones, though the chief couplings are given whole. In the model, parallel spins lie 172 meV per spin above this order, with the structure held.", "Cooled in UppASD, the model ends in a spiral or canted state, 10 meV per spin below this order. That gain is 12.3% of the cooled state's energy. In that state the V1–V1 pairs at 2.52 Å that are parallel in this order have a mean cosine of −0.68, and the V1–V2 pairs at 2.57 Å that are opposed in this order have a mean cosine of 0.00.", "In a classical Monte Carlo (UppASD) the cooled state orders at 385 K, against 663 K in mean field. Since that state isn't the collinear order that was calculated, neither of its temperatures is given as a value. Couplings from small turns may not hold so far from the calculated order, so they suggest only that turning some spins would lower it. Pairs with the small moments of V1 carry 73% of the couplings. Such moments change their size as they turn, which the model leaves out, so the temperatures are rough.", "The response is on a k-mesh of 486 points, with a smearing of 0.1 eV.", "A metal's distant couplings converge slowly. In our test on 142 metals of up to 16 atoms, by the force theorem, a k-mesh 1.5 times as fine, with the couplings faded out by 36 Å, changed the mean-field temperature by a median 1%. It changed those stiffnesses and magnon speeds that we would give as values by a median 3%, and one in ten by over 14%, and it reversed the order's stability against small turns in 9 of the metals."]}, "run_times": {"this_property": ["r²SCAN single point (12 atoms, 72 k-points, spin-polarised, light settings): 14 s on 4 vCPUs (AMD EPYC).", "r²SCAN single point with exchange couplings (12 atoms, 486 k-points, spin-polarised): 22 min on 16 vCPUs (Intel Xeon).", "UppASD, classical Heisenberg Monte Carlo temperature scan with the model's ground state (8 spins and 10,236 couplings per cell, supercells of some thousands of spins): 25 min on 4 vCPUs (Intel Xeon).", "Together these used 7.7 vCPU-hours."]}}